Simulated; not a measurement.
{"series": "Y adatoms on metals' bcc (110) faces", "what_changes": "the substrate's metal", "about": "These values are gathered from the members' own records, and the series may have further members that aren't given here. A pair of members is compared in the methods that have both. The methods disagree on it if two put it in opposite orders, each by more than any stated margin, and it's otherwise too close to tell if one is within that margin. Signs are counted likewise. A percentage is null where the mean size is within the margin. Agreement between methods doesn't show that they're right.", "quantities": [{"quantity": "barrier for hopping, in the easiest direction, in eV", "methods_and_checks": ["Plane-wave PAW in the DFT code. Sites and paths were searched on a learned potential that was corrected to each member's first method, and were converged in every semilocal one, while any hybrid's values are single points. A barrier for hopping is the highest saddle on the lowest route that was found from the adatom's lowest site to a copy of it, less that site's energy. On flat faces, mostly of metals, r²SCAN+rVV10's barriers have a median error of 26% against 87 measurements, which misses our mark of 20%."], "members": [{"member": "V(110)", "note": "Its own record lists a doubt.", "PBEsol": 0.018, "r²SCAN+rVV10": 0.075, "RPBE": 0.003}, {"member": "Fe(110)", "RPBE": 0.11, "r²SCAN+rVV10": 0.148}, {"member": "Nb(110)", "r²SCAN+rVV10": 0.057, "PBEsol": 0.075, "RPBE": 0.072}, {"member": "Mo(110)", "r²SCAN+rVV10": 0.188, "PBEsol": 0.195, "RPBE": 0.187}, {"member": "Ta(110)", "r²SCAN+rVV10": 0.086, "PBEsol": 0.105, "RPBE": 0.113}, {"member": "W(110)", "r²SCAN+rVV10": 0.286, "PBEsol": 0.302, "RPBE": 0.286}], "agreement": {"margin": 0.02, "RPBE against r²SCAN+rVV10": {"on_each_member's_sign": {"agree": 5, "disagree": 0, "too_close_to_tell": 1}, "on_each_pair's_order": {"agree": 12, "disagree": 0, "too_close_to_tell": 3}, "mean_difference": -0.0115, "mean_absolute_difference_as_percent_of_the_mean_size": 18.2, "mean_absolute_difference_in_changes_between_members_as_percent_of_their_mean_size": 42.4}, "PBEsol against r²SCAN+rVV10": {"on_each_member's_sign": {"agree": 4, "disagree": 0, "too_close_to_tell": 1}, "on_each_pair's_order": {"agree": 8, "disagree": 0, "too_close_to_tell": 2}, "mean_difference": 0.0006, "mean_absolute_difference_as_percent_of_the_mean_size": 16.9, "mean_absolute_difference_in_changes_between_members_as_percent_of_their_mean_size": 28.5}}}, {"quantity": "adsorption energy, in eV", "methods_and_checks": ["Plane-wave PAW in the DFT code. Sites and paths were searched on a learned potential that was corrected to each member's first method, and were converged in every semilocal one, while any hybrid's values are single points. An adsorption energy is from the clean slab and the free atom, and is negative where the atom binds. Against 26 measured adsorption energies of metal atoms, nearly all on metals, r²SCAN+rVV10's median error is 26% (0.53 eV; always guessing the measured median gives 15%), and it binds too strongly in 21. That misses our mark of 10%."], "members": [{"member": "V(110)", "note": "Its own record lists a doubt.", "PBEsol": -5.251, "r²SCAN+rVV10": -4.999, "RPBE": -4.349}, {"member": "Fe(110)", "RPBE": -4.894, "r²SCAN+rVV10": -5.591}, {"member": "Nb(110)", "r²SCAN+rVV10": -4.627, "PBEsol": -4.825, "RPBE": -3.968}, {"member": "Mo(110)", "r²SCAN+rVV10": -5.169, "PBEsol": -5.4, "RPBE": -4.46}, {"member": "Ta(110)", "r²SCAN+rVV10": -5.081, "PBEsol": -5.199, "RPBE": -4.362}, {"member": "W(110)", "r²SCAN+rVV10": -5.517, "PBEsol": -5.682, "RPBE": -4.784}], "agreement": {"margin": 0.02, "all methods": {"on_each_member's_sign": {"agree": 6, "disagree": 0}, "on_each_pair's_order": {"agree": 14, "disagree": 1}}, "RPBE against r²SCAN+rVV10": {"on_each_member's_sign": {"agree": 6, "disagree": 0}, "on_each_pair's_order": {"agree": 14, "disagree": 0, "too_close_to_tell": 1}, "mean_difference": 0.695, "mean_absolute_difference_as_percent_of_the_mean_size": 13.4, "mean_absolute_difference_in_changes_between_members_as_percent_of_their_mean_size": 9.4}, "PBEsol against r²SCAN+rVV10": {"on_each_member's_sign": {"agree": 5, "disagree": 0}, "on_each_pair's_order": {"agree": 9, "disagree": 1}, "mean_difference": -0.193, "mean_absolute_difference_as_percent_of_the_mean_size": 3.8, "mean_absolute_difference_in_changes_between_members_as_percent_of_their_mean_size": 17.1}}}]}